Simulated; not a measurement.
{"formula": "PtP2", "space_group": "Pa-3", "property": "thermal expansion", "method": {"name": "the quasi-harmonic approximation to first order (Grüneisen's relation), by finite displacements in r²SCAN", "program": "The DFT code for the forces and stresses, with our own scripts for the phonons and their sums", "known_error": "In our test of r²SCAN on 31 insulators without moments, mostly simple and all bonded in three dimensions, the mean coefficient near 300 K was typically 9% from the measured one, and nine in ten were within 20%."}, "notes": ["The phonons are frozen waves at one special wavevector, in a supercell of 24 atoms, with the crystal pulled and pushed by up to 0.8%.", "The modes and the stiffness are kept as at 0 K, so above 300 K a real crystal's coefficient usually rises further than these do.", "The full quasi-harmonic approximation, which lets the crystal soften as it swells and here, as a simplification, takes each frequency as a straight line in the strain, tends to overshoot in insulators.", "In our test, a finer set of wavevectors typically moved the Grüneisen parameter of a group of modes by under 0.1, but by up to 0.4, and its mean frequency by up to 6%.", "The listed modes are at the volume of 0 K, and their Grüneisen parameters are for pressure from all sides. A single mode's is less sure than a group's, above all at a low frequency.", "Left out are defects, melting and other changes of phase, and any anharmonicity beyond the modes' shift with strain.", "A mean coefficient is over the directions, and at one temperature unless a range is named. The bulk moduli are Reuss's bound. Those at 0 and 300 K are the static lattice's at those temperatures' volumes, so they have only the softening that comes from swelling. The modes are grouped by frequency, and their Grüneisen parameters are weighted by heat capacity. Those, the thermal pressures and any compliances are at the volume of 0 K with zero-point motion, and the mean coefficient is the thermal pressure over three times the modulus there.", "The values leave out spin–orbit coupling.", "The remaining notes are on the crystal's structure and ground state.", "The gap in r²SCAN is typically 20 to 30% too narrow, by our tests."], "caution": "The crystal's structure or ground state is in some doubt; see the notes after the results.", "structure": {"cell": {"a": 5.725}, "sites": [["Pt", "4a", 0, 0, 0], ["P", "8c", 0.39, 0.39, 0.39]], "relaxed_in": "r²SCAN", "starting_structure": "a measured one from the Crystallography Open Database"}, "values": {"mean_linear_expansion_at_300_K_1e-6_per_K": 5.2, "mean_linear_expansion_by_temperature_1e-6_per_K": {"100 K": 2.0, "200 K": 4.2, "300 K": 5.2, "400 K": 5.7, "500 K": 5.9, "700 K": 6.1, "1000 K": 6.2, "1300 K": 6.3}, "mean_linear_expansion_from_300_to_1000_K_1e-6_per_K": 6.0, "fully_quasi_harmonic_expansion_at_300_K_1e-6_per_K": 5.3, "mean_gruneisen_parameter_at_300_K": 1.35, "mean_frequency_by_third_of_the_modes_cm-1": {"lowest": 144, "middle": 324, "highest": 439}, "gruneisen_parameter_by_third_of_the_modes": {"lowest": 1.3, "middle": 1.4, "highest": 1.4}, "part_of_mean_expansion_by_third_of_the_modes_1e-6_per_K": {"lowest": 2.0, "middle": 1.8, "highest": 1.5}, "thermal_pressure_at_300_K_MPa_per_K": 2.9, "zero_point_swelling_percent_of_volume": 0.42, "volume_at_300_K_Å3_per_atom": 15.75, "density_at_300_K_g_per_cm3": 9.03, "static_bulk_modulus_GPa": 192, "bulk_modulus_at_0_K_GPa": 188, "bulk_modulus_at_300_K_GPa": 186, "heat_capacity_at_constant_pressure_at_300_K_J_per_K_mol_atoms": 20.7, "specific_heat_at_300_K_J_per_g_K": 0.242, "calculated_wavevectors": [{"at": "M", "modes_as_cm-1_and_gruneisen_parameter": [[128, 1.1], [128, 1.1], [128, 1.1], [128, 1.1], [138, 1.2], [138, 1.2], [138, 1.2], [138, 1.2], [166, 1.6], [166, 1.6], [166, 1.6], [166, 1.6], [262, 0.7], [262, 0.7], [262, 0.7], [262, 0.7], [341, 1.91], [341, 1.91], [341, 1.91], [341, 1.91], [370, 1.59], [370, 1.59], [370, 1.59], [370, 1.59], [383, 1.44], [383, 1.44], [383, 1.44], [383, 1.44], [420, 1.48], [420, 1.48], [420, 1.48], [420, 1.48], [513, 1.16], [513, 1.16], [513, 1.16], [513, 1.16]]}]}, "measured": ["Measured: density 9.25 g/cm³ (pyrite type, 298 K).", "Measured: density 9.245 g/cm³ (x-ray).", "Measured: density 9.25 g/cm³ (pyrite).", "Measured: volume 15.40 Å³/atom (diffraction)."], "ground_state": {"method": "r²SCAN", "program": "dft", "energy_above_hull_meV_per_atom": 0, "magnetic_order": "none"}, "notes_on_the_results": {"notes": ["The wavevectors were chosen by the learned potentials PET-OMAD and PET-MAD, which give 5.5 and 5.9 × 10⁻⁶/K for the mean coefficient at 300 K, on structures that the potentials relaxed and DFT didn't. In our tests such a set typically missed a denser one's mean coefficient by 1%, and one time in ten by 4%.", "No mode at these wavevectors has a negative Grüneisen parameter.", "In DFT the crystal has no imaginary mode at the wavevectors that were calculated for these numbers, near the volume that zero-point motion gives it. It is stable throughout the zone in the learned potentials PET-OMAD, PET-MAD and PET-OMat, on structures that the potentials relaxed and DFT didn't.", "A separate calculation of its harmonic spectrum, by frozen waves, found no imaginary mode at its own wavevectors.", "The remaining notes are on the crystal's structure and ground state.", "Learned potentials relaxed some other structures of this formula and put them higher, and DFT didn't calculate them, so one may still be lower."]}, "run_times": {"this_property": ["The learned potential PET-OMAD, relaxation, and quasi-harmonic phonons in supercells (12-atom unit cell): 1.9 min on 4 vCPUs (AMD EPYC).", "The learned potential PET-MAD, relaxation, and quasi-harmonic phonons in supercells (12-atom unit cell): 1.9 min on 4 vCPUs (AMD EPYC).", "The learned potential PET-OMat, relaxation, and quasi-harmonic phonons in supercells (12-atom unit cell): 1.9 min on 4 vCPUs (AMD EPYC).", "r²SCAN single point (12 atoms, 128 k-points): 9 s on 4 vCPUs (AMD EPYC).", "r²SCAN single point, 7 runs (12 atoms, 128 k-points): 9 to 10 s each on 4 vCPUs (Intel Xeon), summing to 68 s.", "r²SCAN single point, 10 runs (24 atoms, 64 k-points): 7 to 28 s each on 16 vCPUs, summing to 2.5 min.", "Together these used 68 vCPU-minutes."]}}